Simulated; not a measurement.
{"formula": "ZrAtBr2", "space_group": "Ama2", "property": "electric field gradients and quadrupole couplings", "method": {"name": "r²SCAN+rVV10", "program": "dft", "known_error": "In our tests on 74 crystals, none a known magnet or with a U, 83 quadrupole couplings lay typically 10% from the measured ones, but small ones can be far off, and in four salts with nearly degenerate d orbitals Fe's Mössbauer splittings were mostly 1.6 to 3 times too large."}, "notes": ["The gradients are for atoms at rest. Vzz is the tensor's principal value of largest size. A coupling is the size of eQVzz/h, for the isotope's tabulated quadrupole moment Q (Stone, IAEA, INDC(NDS)-0833, 2021). A site's number counts its element's sites in the structure's order.", "Spin–orbit coupling is left out, which can move the gradients at and beside At. In our tests it moved some heavy elements' by next to nothing, and Bi's in Bi₂Se₃ by over half.", "We haven't compared a gradient at At with measurement, so the known error doesn't cover it.", "The gradients are those of the magnetic state, whose order, uneven filling of the orbitals or slight distortion can give a site a gradient or an asymmetry that the structure's symmetry forbids. Where it makes a site's atoms differ, the largest is given. An NQR line leaves out the hyperfine field of that order, which would split it.", "The remaining notes are on the crystal's structure and ground state.", "Nearly all the compounds of At from which the hull is built are copies of like elements' compounds, so a missing competing phase is likelier than usual.", "Spin–orbit coupling, left out unless a result names it, is strong in At. In our r²SCAN tests it raised four astatides' formation energies by 0.2 eV per At atom, lowered KAtF₄'s by as much, and narrowed the astatides' gaps by up to 0.9 eV.", "Without a U, r²SCAN+rVV10 can turn an insulating oxide or halide with moments into a metal.", "r²SCAN+rVV10 can give a metal moments that are too large, or that the real one lacks, and can choose the wrong order."], "caution": "Some of these results are doubtful; see the notes after them.", "values": {"sites": {"Zr": {"Vzz_1e21_V_per_m2": -11.7, "asymmetry": 0.14, "isotope": "91Zr", "quadrupole_coupling_size_MHz": 49.8, "highest_NQR_line_MHz": 14.9}, "At": {"Vzz_1e21_V_per_m2": 41.2, "asymmetry": 0.84}, "Br1": {"Vzz_1e21_V_per_m2": -11.2, "asymmetry": 0.7, "Vzz_axis": "at 89° to its shortest bond (to Zr)", "isotope": "79Br", "quadrupole_coupling_size_MHz": 83.6, "highest_NQR_line_MHz": 45.0}, "Br2": {"Vzz_1e21_V_per_m2": -9.82, "asymmetry": 0.68, "Vzz_axis": "at 89° to its shortest bond (to Zr)", "isotope": "79Br", "quadrupole_coupling_size_MHz": 73.3, "highest_NQR_line_MHz": 39.3}}}, "structure": {"cell": {"a": 6.319, "b": 6.817, "c": 12.787}, "sites": [["Zr", "4a", 0, 0, 0], ["At", "4b", 0.25, 0.1969, 0.1679], ["Br", "4b", 0.25, 0.1626, 0.8499], ["Br", "4b", 0.25, 0.1805, 0.4863]], "relaxed_in": "r²SCAN+rVV10", "starting_structure": "a guess, made by putting other elements into another crystal's structure, with its cell estimated from like compounds, by learned potentials and a fit to DFT's volumes"}, "ground_state": {"method": "r²SCAN+rVV10", "program": "dft", "energy_above_hull_meV_per_atom": 9, "magnetic_order": "antiferromagnetic", "kind_of_order_is_decided_in_this_method": false}, "notes_on_the_results": {"notes": ["By Löwdin's projections, Br1's p orbital along the axis of Vzz holds 1.85 electrons, and the two across it 1.75 each on average; Br2's p orbital along the axis of Vzz holds 1.84 electrons, and the two across it 1.74 each on average. These counts move charge from anions to cations, so they compare only between sites with like neighbours, and to about 0.03 electron. In our tests an imbalance of under 0.2 electron followed the gradient poorly.", "At Zr and At, a coarser mesh of k-points may change the gradient by up to a quarter, or by 0.04 × 10²¹ V/m² where it is small.", "Where the asymmetry is near 1, Vzz's sign and axis say little.", "The remaining notes are on the crystal's structure and ground state.", "The magnetic order is undecided, since the lowest states are too close to rank with confidence.", "Spin–orbit coupling takes the ground state's density of states at the Fermi level from 0.11 to 0.14 per eV per atom."]}, "run_times": {"this_property": ["r²SCAN+rVV10 single point with electric field gradients, 2 runs (16 atoms, spin-polarised): 2.7 min (150 k-points) and 3.9 min (336 k-points) on 16 vCPUs (Intel Xeon).", "r²SCAN+rVV10 single point (16 atoms, 168 k-points, spin-polarised): 2.9 min on 16 vCPUs (Intel Xeon).", "Together these used 2.5 vCPU-hours."]}}